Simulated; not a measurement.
{"formula": "BaHfS3", "space_group": "R-3c", "property": "relaxed structure and formation energy", "method": {"name": "r²SCAN", "program": "dft", "known_error": "On compounds other than oxides and halides in our tests, it missed measured formation enthalpies by 0.06 eV per atom and volumes by 1.6% on average. Its competing phases and elements may have used any of our builds. Put on one zero, their energies agreed within 0.13 meV per atom in nine of ten, but about one magnetic run in fifty ended in another state."}, "notes": ["A learned potential took the relaxation's first steps, and DFT finished it. No distortion of lower symmetry was looked for, except any that an order of spins or orbitals brings, so the crystal may be unstable against one.", "The values with spin–orbit coupling rest on a further run, with no atom moved. All the others leave it out.", "The hull is built from a list of measured and predicted phases of these elements, in the same method. Most of those were relaxed by a learned potential and then loosely by DFT, which in a few left the potential's cell as it was.", "In our tests the cohesive energies of 22 transition metals missed by 0.4 eV per atom on average, and a compound carries its elements' errors in proportion.", "The formation energy is relative to bcc Ba, hcp Hf and orthorhombic S₈.", "The gap in r²SCAN is typically 20 to 30% too narrow, by our tests.", "With spin–orbit coupling a gap in r²SCAN is usually too narrow, so it needn't be nearer the real one than the gap without."], "structure": {"cell": {"a": 7.092, "c": 17.005}, "sites": [["Ba", "6a", 0, 0, 0.25], ["Hf", "6b", 0, 0, 0], ["S", "18e", 0.4467, 0, 0.25]], "relaxed_in": "r²SCAN", "before_relaxation": {"source": "a calculated one from the Alexandria database", "space_group": "R-3c", "cell": {"a": 7.119, "c": 17.059}, "sites": [["Ba", "6a", 0, 0, 0.25], ["Hf", "6b", 0, 0, 0], ["S", "18e", 0.4471, 0, 0.25]]}}, "values": {"formation_energy_eV_per_atom": -2.133, "energy_above_hull_meV_per_atom": 7, "cohesive_energy_eV_per_atom": 5.59, "band_gap_eV": 1.51, "gap_is_direct": true, "least_direct_gap_eV": 1.51, "density_g_per_cm3": 5.54, "volume_Å3_per_atom": 24.69, "magnetic_order": "none", "formation_energy_with_spin_orbit_eV_per_atom": -2.132, "band_gap_with_spin_orbit_eV": 1.41, "least_direct_gap_with_spin_orbit_eV": 1.41, "dimensions_of_bonding": 3, "is_polar": false, "nearest_neighbours_Å": {"Hf–S": 2.52, "Ba–S": 3.17}, "neighbours": {"Ba": "12 S (3 at 3.17, 6 at 3.52 and 3 at 3.92 Å) [distorted BaS₁₂ cuboctahedron]", "Hf": "6 S at 2.52 Å [HfS₆ octahedron]", "S": "2 Hf at 2.52 Å (163° apart) and 4 Ba (1 at 3.17, 2 at 3.52 and 1 at 3.92 Å)"}, "lowest_mixture_of_other_formulas": [{"formula": "Ba4Hf3S10", "space_group": "I4/mmm", "share_of_atoms": 0.85, "formation_energy_eV_per_atom": -2.172, "structure_is_from": "the Materials Project"}, {"formula": "HfS2", "space_group": "P-3m1", "share_of_atoms": 0.15, "formation_energy_eV_per_atom": -1.804, "structure_is_from": "the Materials Project"}], "energy_above_that_mixture_meV_per_atom": -16}, "notes_on_the_results": {"notes": ["Through its 12 S, Ba shares faces with 6 Ba and 8 Hf, and corners with 12 Ba. Through its 6 S, Hf shares faces with 8 Ba, and corners with 6 Hf (Hf–S–Hf 163°).", "The crystal lies 7 meV per atom above another structure of this formula, one from the Materials Project in space group Pnma. That structure has a formation energy of −2.140 eV per atom and 24.7 Å³ per atom, and is listed with 20 atoms in its primitive cell. On its own mesh of k-points, that structure's gap is 1.6 eV in r²SCAN. The Materials Project or the COD lists a sample in that space group.", "No moments survive from a start with parallel spins.", "The band gap is direct, at Γ."]}, "run_times": {"relaxation_and_ground_state": ["The learned potential PET-MAD, first guess at the structure, which DFT may not use (10 atoms): 10 s on 4 vCPUs (AMD EPYC).", "r²SCAN single point, 3 runs (10 atoms): from 6 s (3×3×3 k-mesh) to 12 s (196 k-points) on 4 vCPUs (AMD EPYC), summing to 27 s.", "r²SCAN relaxation (10 atoms, 50 k-points, 5 steps): 11 s on 4 vCPUs (AMD EPYC).", "r²SCAN single point with band energies, 2 runs (10 atoms, 50 k-points): 7 s (bands at 9 k-points) and 10 s (bands at 32 k-points) on 4 vCPUs (AMD EPYC).", "r²SCAN+SOC single point with band energies (10 atoms, 3×3×3 k-mesh, bands at 7 k-points): 13 s on 4 vCPUs (AMD EPYC).", "r²SCAN+SOC single point with band energies (10 atoms, 3×3×3 k-mesh, with a search for the band edges over many further k-points): 7 s on 16 vCPUs (AMD EPYC).", "Together these used 7.1 vCPU-minutes."]}}